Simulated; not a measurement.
{"title": "A matched pair for the selective deposition of HfO₂: Hf(NMe₂)₄, with IMe as the inhibitor, on W(110) and on Si₃N₄", "precursor": "Hf(NMe₂)₄ [tetrakis(dimethylamido)hafnium]", "inhibitor": "IMe [1,3-dimethylimidazol-2-ylidene]", "co-reactant": "H₂O [water]", "series": ["Selective deposition: each precursor, after IMe [1,3-dimethylimidazol-2-ylidene], on two surfaces. The first is bare W(110), and the second is amorphous Si₃N₄ with 4.3 NH₂ and 4.3 NH per nm²", "Selective deposition: Hf(NMe₂)₄ [tetrakis(dimethylamido)hafnium], after each inhibitor, on two surfaces. The first is bare W(110), and the second is amorphous Si₃N₄ with 4.3 NH₂ and 4.3 NH per nm²"], "method": "Plane-wave PAW DFT, on periodic slabs. Learned potentials quenched any glass and proposed the poses and paths, and r²SCAN+rVV10 refined the lowest, so it gives the structures, bond lengths and charges. The other functionals' energies are single points on those structures, with hybrids only where the slab has a gap. A lower pose or path may exist, and only a few sorts of first reaction were searched. On a layer those were up to three sorts at what is left of the surface, and one attack on the inhibitor.", "known_errors": "Such calculations failed our test of whether they predict a measured selectivity. A kinetic rule, which we fixed beforehand, turned their energies into a call of growth on one surface, on the other, or with no selectivity. It was right for 22 of 50 published cases (44%), where always saying “no selectivity” is right for 25. Of the 25 selective cases it got 6 and had 3 backwards, and it called 9 of the other 25 selective. Where all the functionals agreed it was right for 19 of 38. On 24 further cases it got 11, as does that same guess. This tests the slabs, the energies and that rule together, and says nothing of any one energy's accuracy. The simpler comparisons of rates that are given here weren't tested themselves, and neither they nor the methods' agreement should be read as a forecast of whether or where a film grows. Each surface is one small, ideal patch, which is taken to stay as it is. A rate is that of the most reactive site that was found, however scarce, so a face with few such sites can seem as reactive as one with many. Steps, grain boundaries, dirt, later reactions, the precursor's decomposition in the gas and the growth of nuclei are left out, so a ratio of first steps' rates isn't a film's selectivity. This method's transition states missed our check against measurements: r²SCAN+rVV10 put 18 of 19, mostly of small molecules on silicon and metals, lower against the gas than experiments do, and was off by 0.38 eV on average (76% of their mean size, or 3.7 decades in a rate at 250 °C), and rev-vdW-DF2 by 0.30 eV (59%). A second check judged r²SCAN+rVV10's mean errors by pass marks that we fixed beforehand. Its measurements are mostly of small molecules, and its desorptions mostly of weakly bound ones, near 200 K. The 55 free-energy barriers to desorption from metals were 22% off, mostly too high, which passes, but is no better than guessing one value for all (rev-vdW-DF2 was 30% off, mostly too low, and misses). Without Au and Ag r²SCAN+rVV10's error is 32%, which would miss. The 31 on bare oxides and graphite were 18% off, which passes (rev-vdW-DF2 was 29% off, and misses). The 20 prefactors of desorption were 1.5 decades off, mostly too high, which only just passes, but is no better than guessing one value for all. The 16 free-energy barriers to a first reaction on metals were 26% off, mostly too low, which misses (rev-vdW-DF2 was 26% off, mostly too low, and misses). The 14 free-energy barriers to a layer's decomposition on metals were 51% off, mostly too high, which misses, and is no better than guessing one value for all (rev-vdW-DF2 was 50% off, and misses). The worst was four times too high, in a perfect layer that left its fragments no free site, and 3 more layers gave no value. The 10 chances that a precursor reacts at a collision were 4.2 decades off, too high in 8, which misses, and is no better than guessing one value for all (rev-vdW-DF2 was 4.0 decades off, too high in 8, and misses). About half of those references are our estimates from the dose that saturates a face, whereas the calculation is for its best site. The 12 chances that H₂ or CH₄ reacts at a collision with a metal were 1.6 decades off, too high in 12, which passes (rev-vdW-DF2 was 1.0 decades off, too high in 10, and passes). The 43 full layers' densities were 27% off, which misses. On metals the outcome was right for 42 of 43 molecules that react on heating, and 18 of 27 that leave whole, which misses. Another 5 of its slowest cases hadn't ended. No rate was checked for a precursor of Mo, Ru or Hf, on a native oxide, or for any precursor on a layer. The Si₃N₄ slab isn't in its lowest form. The values here count from the slab as it was prepared, unless they say otherwise.", "definitions": "Energies are electronic ones, in eV, with no zero-point term. A binding energy, a top and a reaction energy count from the surface and the molecule apart, and are negative where they lie lower. A reaction's top is its highest saddle, or what stands in for one, and its products may lie higher still. Its barrier is that top above the whole molecule's bound state, as it's given. No barrier was searched between that state and the gas or a path's start, so the desorption barrier is taken as the binding's size. A reaction's values are those of the site where its path was followed, and its product may lie lower at another. A table of the fastest reaction's rates takes each method's own fastest at each temperature. But on a layer each reaction's way in from the gas was followed too, and gives the top where it's the harder step. A layer's loss counts from the intact layer, with any co-reactant apart. It's that of one of the better-held molecules, so a weaker one may go sooner, and the last ones later. A method that has no value for it is given r²SCAN+rVV10's in the fates. Those and the uptakes are a freshly dosed layer's, before any co-reactant. A star marks what is bound to the surface, and ·H a molecule or ligand that has taken up a hydrogen.", "rates": {"about": "Rates are by transition-state theory, from each named method's energies on r²SCAN+rVV10's structures, with a value for each temperature. The spread is the range of the methods' logarithms. rev-vdW-DF2 and optB88-vdW are close kin, so their agreement shows little. Gases are ideal, with their translation, rigid rotation, symmetry number and spin. Calculated vibrations are r²SCAN+rVV10's harmonic ones, of the whole molecule and of the surface's light atoms that it engages. A small imaginary one counts as real, and any under 50 cm⁻¹ is raised to that. Estimated vibrations come from a rule of ours, which turns a gas's rigid motions into soft vibrations and is fitted to calculated ones, so their prefactors are only typical ones. On 919 calculated states, most of them outside that fit, it misses the free energy's thermal part by 12% on average (about 13-fold in a rate at 280 °C), and by far more with bulky ligands, so it's shifted to match a like calculated state where there is one. For a bulky precursor that is bonded or reacting on an insulator's layer, that shift instead comes from fits of ours to how tightly its structure is held, made on about 4,000 calculated states. With each face left out in turn, they miss those states' thermal part by 5% on average (about threefold in a rate at 250 °C). They're less sure in the most crowded states, and at a top that is no saddle. On a conductor's layer the same fits are used, and are less sure, since they were made on insulators. They're corrected there by half of their mean miss on the clean face, for that precursor or else for others. Every site is taken to cover 0.2 nm², to match the calculated one, to ignore its neighbours and to trap each molecule that strikes it while it's empty. Desorption follows from that by detailed balance. “At once” marks a constant over kT/h, about 10¹³ s⁻¹, where this theory fails and no spread is given. A reaction's rate is how fast an unreacted site is converted for good, if that were its only reaction. A product can fall back until its by-product leaves, or until a further step uses it up, which is assumed to take a second. Only the time that a site spends unreacted is counted, so a rate can exceed that step's. A layer's group that leaves as a molecule counts as lost only once it's in the gas. An H atom that splits off an arriving molecule on a metal is assumed not to return. The rate includes the wait for a molecule, so it can't exceed the collisions, and methods that all reach that limit may still differ on the barrier. Tunnelling, other conformers and a weakly bound molecule's free gliding are left out, so the spread isn't the whole error. These are single steps on an ideal face, and not rates of growth.", "celsius": [150, 250, 350], "pressures_Pa": {"precursor": 10, "inhibitor": 100, "co-reactant": 100}}, "surfaces": {"W(110)": {"is": "bare W(110)", "work_function_eV": {"r²SCAN+rVV10": 4.99}}, "Si₃N₄": {"is": "amorphous Si₃N₄ with 4.3 NH₂ and 4.3 NH per nm²", "note": "This is one patch of 1.2 nm² of one glass, whose sites differ from each other and from other patches'. Its top has tetrahedra that share an edge, which may be unusually reactive.", "slab's_band_edges_from_the_vacuum_eV": {"r²SCAN+rVV10": {"highest_filled": -4.53, "lowest_empty": -0.76}, "HSE06-D3(BJ)": {"highest_filled": -5.15, "lowest_empty": -0.75}}}}, "precursor_on_the_clean_surfaces": {"W(110)": {"cell": "1.13 nm², 64 atoms before the gas, 3×3 k-points and 510 eV", "whole_molecule": {"held_by": "3 bonds between its Hf and the face's W and 3 bonds between its N and the face's W", "shortest_distances_Å": {"its Hf to the face's W": 2.97, "its N to the face's W": 2.3}, "its_most_stretched_bond": "Hf–N, by 7%", "bader_charge_of_the_bound_molecule_e": -0.37, "binding_energy_eV": {"r²SCAN+rVV10": -4.02, "rev-vdW-DF2": -3.41, "optB88-vdW": -3.36, "spread": "0.66 eV (16%)"}, "vibrations": "calculated", "desorption": {"log10_prefactor_per_second_at_250_C": 23.8, "log10_rate_constant_per_second": {"r²SCAN+rVV10": [-23.7, -14.6, -8.5], "rev-vdW-DF2": [-16.6, -8.8, -3.6], "optB88-vdW": [-15.9, -8.3, -3.2], "spread": [7.8, 6.3, 5.3]}}}, "fastest_reaction_by_r²SCAN+rVV10_at_250_C": {"equation": "Hf(NMe₂)₄ → C₈H₂₃HfN₄* + H*, by C–H scission", "sort": "scission of one of its C–H bonds", "lengths_at_its_top_Å": {"C–H, parting": 1.48}, "bader_charge_of_the_gas's_atoms_at_its_end_e": -1.24, "barrier_eV": {"r²SCAN+rVV10": 0.4, "rev-vdW-DF2": 0.37, "optB88-vdW": 0.44, "spread": "0.07 eV (18%)"}, "top_eV": {"r²SCAN+rVV10": -3.62, "rev-vdW-DF2": -3.04, "optB88-vdW": -2.92, "spread": "0.70 eV (19%)"}, "reaction_energy_eV": {"r²SCAN+rVV10": -4.89, "rev-vdW-DF2": -4.13, "optB88-vdW": -3.96, "spread": "0.93 eV (19%)"}, "vibrations": "calculated", "log10_prefactor_per_second_at_250_C": 13.2}, "log10_rate_of_the_fastest_reaction_per_site_per_second": {"r²SCAN+rVV10": [4.1, 4.1, 4.0], "rev-vdW-DF2": [4.1, 4.1, 4.0], "optB88-vdW": [4.1, 4.1, 4.0], "spread": [0.0, 0.0, 0.0]}, "other_reactions": [{"equation": "Hf(NMe₂)₄ → Hf(NMe₂)₃* + NMe₂*", "doubts": ["Some of these results are doubtful; see the notes after them."], "r²SCAN+rVV10": {"top_eV": -3.58, "reaction_energy_eV": -4.24}, "notes_on_the_results": {"doubts": ["At 250 °C its product mostly falls back.", "One of its bonds parts where no saddle was located, so its saddle is that of another stage."]}}]}, "Si₃N₄": {"cell": "1.16 nm², 105 atoms before the gas, 1×1 k-points and 510 eV", "doubts": ["Some of these results are doubtful; see the notes after them."], "whole_molecule": {"held_by": "1 bond between its N and the face's Si and 2 bonds between its Hf and the face's N", "shortest_distances_Å": {"its N to the face's Si": 1.94, "its Hf to the face's N": 2.43}, "its_most_stretched_bond": "Hf–N, by 20%", "bader_charge_of_the_bound_molecule_e": -0.08, "binding_energy_eV": {"r²SCAN+rVV10": -1.25, "rev-vdW-DF2": -0.98, "optB88-vdW": -1.29, "HSE06-D3(BJ)": -1.34, "ωB97M-V": -1.46, "spread": "0.48 eV (38%)"}, "vibrations": "calculated", "desorption": {"log10_prefactor_per_second_at_250_C": 23.6, "log10_rate_constant_per_second": {"r²SCAN+rVV10": [10.5, 13.0, "at once"], "rev-vdW-DF2": ["at once", "at once", "at once"], "optB88-vdW": [9.9, 12.6, "at once"], "HSE06-D3(BJ)": [9.3, 12.1, "at once"], "ωB97M-V": [7.9, 10.9, 13.0]}}}, "fastest_reaction_by_r²SCAN+rVV10_at_250_C": {"equation": "N–H* + Hf(NMe₂)₄ → N–Hf(NMe₂)₃* + HNMe₂", "doubts": ["Some of these results are doubtful; see the notes after them."], "sort": "exchange of its NMe₂ with the face's N–H", "lengths_at_its_top_Å": {"N–H, parting": 1.32, "H–N, forming": 1.27, "Hf–N, forming": 2.56}, "barrier_eV": {"r²SCAN+rVV10": 0.34, "rev-vdW-DF2": 0.35, "optB88-vdW": 0.35, "HSE06-D3(BJ)": 0.41, "ωB97M-V": 0.47, "spread": "0.13 eV (38%)"}, "top_eV": {"r²SCAN+rVV10": -0.91, "rev-vdW-DF2": -0.63, "optB88-vdW": -0.94, "HSE06-D3(BJ)": -0.93, "ωB97M-V": -0.99, "spread": "0.36 eV (40%)"}, "reaction_energy_with_the_by_product_in_the_gas_eV": {"r²SCAN+rVV10": -0.33, "rev-vdW-DF2": -0.21, "optB88-vdW": -0.4, "HSE06-D3(BJ)": -0.52, "ωB97M-V": -0.39, "spread": "0.31 eV (94%)"}, "the_same_with_the_product_settled_to_a_lower_form_which_the_rates_do_not_use_eV": {"r²SCAN+rVV10": -1.11, "rev-vdW-DF2": -0.92, "optB88-vdW": -1.14, "HSE06-D3(BJ)": -1.28, "ωB97M-V": -1.27, "spread": "0.36 eV (32%)"}, "desorption_barrier_of_the_by_product_eV": {"r²SCAN+rVV10": 0.65, "rev-vdW-DF2": 0.51, "optB88-vdW": 0.64, "HSE06-D3(BJ)": 0.53, "ωB97M-V": 0.73, "spread": "0.22 eV (34%)"}, "vibrations": "calculated", "log10_prefactor_per_second_at_250_C": 13.1, "notes_on_the_results": {"doubts": ["A neighbouring proton served, and at the path's end its group hasn't got the reacting group's own in return.", "On its path the molecule comes near its periodic image, so the values include that contact."]}}, "log10_rate_of_the_fastest_reaction_per_site_per_second": {"r²SCAN+rVV10": [3.3, 1.8, 0.5], "rev-vdW-DF2": [0.6, -0.8, -1.7], "optB88-vdW": [3.8, 2.1, 0.8], "HSE06-D3(BJ)": [3.8, 2.1, 0.7], "ωB97M-V": [3.9, 2.6, 1.1], "spread": [3.3, 3.4, 2.8]}, "other_reactions": [{"equation": "Hf(NMe₂)₄ → HfC₈H₂₄N₄*, with new covalent bonds, with further changes of bonds", "doubts": ["Some of these results are doubtful; see the notes after them."], "r²SCAN+rVV10": {"top_eV": 0.07, "reaction_energy_eV": -2.14}, "notes_on_the_results": {"doubts": ["Bonds other than its own changed too, and the energies include that.", "Its reaction energy is that of a lower form of the product, to which no way was calculated."]}}], "notes_on_the_results": {"doubts": ["The bound molecule has a bond far longer than in the gas (Hf–N, by 20%), so it's only loosely called whole."]}}}, "inhibitor_on_the_clean_surfaces": {"W(110)": {"cell": "1.13 nm², 64 atoms before the gas, 3×3 k-points and 510 eV", "whole_molecule": {"held_by": "7 bonds between its C and the face's W and 2 bonds between its N and the face's W", "shortest_distances_Å": {"its C to the face's W": 2.11, "its N to the face's W": 2.1}, "its_most_stretched_bond": "C–C, by 8%", "bader_charge_of_the_bound_molecule_e": -1.21, "binding_energy_eV": {"r²SCAN+rVV10": -4.1, "rev-vdW-DF2": -3.63, "optB88-vdW": -3.43, "spread": "0.67 eV (16%)"}, "vibrations": "calculated", "desorption": {"log10_prefactor_per_second_at_250_C": 19.4, "log10_rate_constant_per_second": {"r²SCAN+rVV10": [-29.2, -19.9, -13.6], "rev-vdW-DF2": [-23.5, -15.3, -9.8], "optB88-vdW": [-21.2, -13.4, -8.2], "spread": [8.0, 6.5, 5.4]}}}, "fastest_reaction_by_r²SCAN+rVV10_at_250_C": {"equation": "IMe → C₅H₇N₂* + H*, by C–H scission", "doubts": ["Some of these results are doubtful; see the notes after them."], "sort": "scission of one of its C–H bonds", "lengths_at_its_top_Å": {"C–H, parting": 1.48}, "bader_charge_of_the_gas's_atoms_at_its_end_e": -2.01, "barrier_eV": {"r²SCAN+rVV10": 1.07, "rev-vdW-DF2": 1.02, "optB88-vdW": 1.1, "spread": "0.08 eV (7%)"}, "top_eV": {"r²SCAN+rVV10": -3.04, "rev-vdW-DF2": -2.61, "optB88-vdW": -2.34, "spread": "0.70 eV (23%)"}, "reaction_energy_eV": {"r²SCAN+rVV10": -4.5, "rev-vdW-DF2": -3.88, "optB88-vdW": -3.58, "spread": "0.92 eV (20%)"}, "vibrations": "calculated", "log10_prefactor_per_second_at_250_C": 12.6, "notes_on_the_results": {"doubts": ["Its reaction energy is that of a lower form of the product, to which no way was calculated."]}}, "log10_rate_of_the_fastest_reaction_per_site_per_second": {"r²SCAN+rVV10": [1.8, 3.9, 5.0], "rev-vdW-DF2": [2.4, 4.3, 5.2], "optB88-vdW": [1.5, 3.6, 4.9], "spread": [0.9, 0.7, 0.3]}}, "Si₃N₄": {"cell": "1.16 nm², 105 atoms before the gas, 1×1 k-points and 510 eV", "whole_molecule": {"held_by": "2 hydrogen bonds between its C and the face's H", "shortest_distances_Å": {"its C to the face's H": 2.24}, "bader_charge_of_the_bound_molecule_e": 0.03, "binding_energy_eV": {"r²SCAN+rVV10": -0.96, "rev-vdW-DF2": -0.89, "optB88-vdW": -1.07, "HSE06-D3(BJ)": -1.02, "ωB97M-V": -1.01, "spread": "0.18 eV (19%)"}, "vibrations": "calculated", "desorption": {"log10_prefactor_per_second_at_250_C": 16.3, "log10_rate_constant_per_second": {"r²SCAN+rVV10": [6.3, 8.3, 9.5], "rev-vdW-DF2": [7.1, 8.9, 10.1], "optB88-vdW": [4.9, 7.1, 8.6], "HSE06-D3(BJ)": [5.6, 7.7, 9.0], "ωB97M-V": [5.6, 7.7, 9.1], "spread": [2.2, 1.8, 1.5]}}}, "fastest_reaction_by_r²SCAN+rVV10_at_250_C": {"equation": "N–H* + IMe → N* and (IMe·H)*", "doubts": ["Some of these results are doubtful; see the notes after them."], "sort": "protonation of its carbene by the face's N–H", "lengths_at_its_top_Å": {"N–H, parting": 1.42, "H–C, forming": 1.3}, "bader_charge_of_the_gas's_atoms_at_its_end_e": 0.49, "barrier_eV": {"r²SCAN+rVV10": 0.46, "rev-vdW-DF2": 0.42, "optB88-vdW": 0.46, "HSE06-D3(BJ)": 0.48, "ωB97M-V": 0.63, "spread": "0.21 eV (46%)"}, "top_eV": {"r²SCAN+rVV10": -0.5, "rev-vdW-DF2": -0.48, "optB88-vdW": -0.61, "HSE06-D3(BJ)": -0.54, "ωB97M-V": -0.38, "spread": "0.23 eV (46%)"}, "reaction_energy_eV": {"r²SCAN+rVV10": -0.59, "rev-vdW-DF2": -0.55, "optB88-vdW": -0.71, "HSE06-D3(BJ)": -0.63, "ωB97M-V": -0.56, "spread": "0.16 eV (27%)"}, "vibrations": "calculated", "log10_prefactor_per_second_at_250_C": 11.3, "notes_on_the_results": {"doubts": ["By r²SCAN+rVV10 at 250 °C its product mostly falls back, so its rate rests on the assumed further step, and would be higher if that is quicker."]}}, "log10_rate_of_the_fastest_reaction_per_site_per_second": {"r²SCAN+rVV10": [-6.9, -8.0, -8.7], "rev-vdW-DF2": [-7.3, -8.3, -9.0], "optB88-vdW": [-6.1, -6.9, -7.8], "HSE06-D3(BJ)": [-6.6, -7.6, -8.4], "ωB97M-V": [-7.4, -8.3, -9.0], "spread": [1.3, 1.4, 1.2]}}}, "inhibitor_layers": {"W(110)": {"form": "a layer of C₅H₇N₂ from IMe, held by C–W bonds (IMe → C₅H₇N₂* + ½ H₂)", "molecules_in_the_cell": 5, "molecules_per_nm2": 3.4, "height_Å": 5.3, "bonds_to_the_face": {"C–W": {"for_each_molecule": 2.8, "mean_Å": 2.29}}, "share_of_the_face_hidden_from_above": 0.92, "widest_opening_from_above_Å": 1.5, "widest_opening_with_one_missing_Å": 4.3, "energy_of_adding_the_first_eV": {"r²SCAN+rVV10": -3.41, "rev-vdW-DF2": -3.02, "optB88-vdW": -2.8, "spread": "0.61 eV (18%)"}, "loss_by_H₂O": {"equation": "C₅H₇N₂* + H₂O → IMe + OH*", "doubts": ["Some of these results are doubtful; see the notes after them."], "top_eV": {"rev-vdW-DF2": 0.23, "optB88-vdW": 0.17}, "note": "In r²SCAN+rVV10 its top is crossed far faster than this, and the rate is set by the escape of what leaves.", "reaction_energy_with_the_by_product_adsorbed_eV": {"r²SCAN+rVV10": -0.61, "rev-vdW-DF2": -0.55, "optB88-vdW": -0.69, "spread": "0.14 eV (23%)"}, "reaction_energy_with_the_by_product_in_the_gas_eV": {"r²SCAN+rVV10": 1.13, "rev-vdW-DF2": 0.97, "optB88-vdW": 0.95, "spread": "0.18 eV (16%)"}, "the_same_with_the_product_settled_to_a_lower_form_which_the_rates_do_not_use_eV": {"r²SCAN+rVV10": 0.85, "rev-vdW-DF2": 0.71, "optB88-vdW": 0.73, "spread": "0.14 eV (16%)"}, "vibrations": "calculated", "notes_on_the_results": {"doubts": ["The layer is crowded, in that its weakest molecule gains 1.5 eV less than a lone one in r²SCAN+rVV10. Any one molecule's loss can relieve that, so a fast loss may only thin the layer."]}}}, "Si₃N₄": {"no_layer": "No layer was built, since by r²SCAN+rVV10 the whole molecule leaves within a second even at 100 °C, and no reaction that was found would leave a lasting product within an hour at 1 kPa and up to 400 °C."}}, "precursor_on_a_full_layer": {"W(110)": {"cell": "1.48 nm², with 154 atoms in the slab and its layer, 2×2 k-points and a cutoff of 510 eV", "not_searched": ["No attack on the inhibitor was searched, since none of the usual sorts suits it and this precursor."], "whole_molecule": {"held_by": "no bond or hydrogen bond, going by distances", "shortest_distances_Å": {"its H to an inhibitor's C": 2.51}, "height_of_its_Hf_above_the_undisturbed_layer's_highest_heavy_atom_Å": 3.0, "bader_charge_of_the_bound_molecule_e": -0.03, "binding_energy_eV": {"r²SCAN+rVV10": -0.75, "rev-vdW-DF2": -0.59, "optB88-vdW": -0.88, "spread": "0.29 eV (39%)"}, "vibrations": "estimated", "desorption": {"log10_prefactor_per_second_at_250_C": 19.1, "log10_rate_constant_per_second": {"r²SCAN+rVV10": [11.5, 13.0, "at once"], "rev-vdW-DF2": ["at once", "at once", "at once"], "optB88-vdW": [9.9, 11.7, 12.9]}}}, "fastest_reaction_by_r²SCAN+rVV10_at_250_C": {"equation": "Hf(NMe₂)₄ → C₈H₂₃HfN₄* + H*, by C–H scission", "doubts": ["Some of these results are doubtful; see the notes after them."], "sort": "scission of one of its C–H bonds", "lengths_at_its_top_Å": {"C–H, parting": 1.68}, "barrier_eV": {"r²SCAN+rVV10": 1.64, "rev-vdW-DF2": 1.68, "optB88-vdW": 1.66, "spread": "0.04 eV (2%)"}, "top_eV": {"r²SCAN+rVV10": 0.89, "rev-vdW-DF2": 1.1, "optB88-vdW": 0.78, "spread": "0.32 eV (36%)"}, "reaction_energy_eV": {"r²SCAN+rVV10": 0.17, "rev-vdW-DF2": 0.46, "optB88-vdW": 0.12, "spread": "0.34 eV (200%)"}, "vibrations": "estimated", "log10_prefactor_per_second_at_250_C": 10.2, "notes_on_the_results": {"doubts": ["By r²SCAN+rVV10 at 250 °C its H could return within a second, so its rate holds only if that H is carried off."]}}, "log10_rate_of_the_fastest_reaction_per_site_per_second": {"r²SCAN+rVV10": [-14.3, -12.6, -11.3], "rev-vdW-DF2": [-16.8, -14.6, -13.0], "optB88-vdW": [-13.0, -11.5, -10.5], "spread": [3.8, 3.1, 2.5]}, "other_reactions": [{"equation": "Hf(NMe₂)₄ → Hf(NMe₂)₃* + NMe₂*", "r²SCAN+rVV10": {"top_eV": 1.97, "reaction_energy_eV": 1.66}, "notes_on_the_results": {"doubts": ["At 250 °C its product mostly falls back."]}}]}}, "precursor_on_a_layer_with_one_molecule_missing": {"W(110)": {"cell": "1.48 nm², with 140 atoms in the slab and its layer, 2×2 k-points and a cutoff of 510 eV", "not_searched": ["No attack on the inhibitor was searched, since none of the usual sorts suits it and this precursor."], "whole_molecule": {"held_by": "no bond or hydrogen bond, going by distances", "shortest_distances_Å": {"its H to the face's W": 2.75}, "height_of_its_Hf_above_the_undisturbed_layer's_highest_heavy_atom_Å": 1.9, "bader_charge_of_the_bound_molecule_e": -0.06, "binding_energy_eV": {"r²SCAN+rVV10": -1.03, "rev-vdW-DF2": -0.85, "optB88-vdW": -1.18, "spread": "0.33 eV (32%)"}, "vibrations": "estimated", "desorption": {"log10_prefactor_per_second_at_250_C": 19.1, "log10_rate_constant_per_second": {"r²SCAN+rVV10": [8.1, 10.2, 11.6], "rev-vdW-DF2": [10.3, 12.0, 13.1], "optB88-vdW": [6.4, 8.8, 10.5], "spread": [3.9, 3.2, 2.6]}}}, "fastest_reaction_by_r²SCAN+rVV10_at_250_C": {"equation": "Hf(NMe₂)₄ → C₈H₂₃HfN₄* + H*, by C–H scission", "doubts": ["Some of these results are doubtful; see the notes after them."], "sort": "scission of one of its C–H bonds", "lengths_at_its_top_Å": {"C–H, parting": 1.5}, "barrier_eV": {"r²SCAN+rVV10": 0.68, "rev-vdW-DF2": 0.73, "optB88-vdW": 0.79, "spread": "0.11 eV (16%)"}, "top_eV": {"r²SCAN+rVV10": -0.35, "rev-vdW-DF2": -0.13, "optB88-vdW": -0.38, "spread": "0.25 eV (71%)"}, "reaction_energy_eV": {"r²SCAN+rVV10": -1.42, "rev-vdW-DF2": -1.01, "optB88-vdW": -1.21, "spread": "0.41 eV (29%)"}, "vibrations": "estimated", "log10_prefactor_per_second_at_250_C": 11.4, "notes_on_the_results": {"doubts": ["By r²SCAN+rVV10 at 250 °C its H could return within a second, so its rate holds only if that H is carried off."]}}, "log10_rate_of_the_fastest_reaction_per_site_per_second": {"r²SCAN+rVV10": [1.5, 0.5, -0.2], "rev-vdW-DF2": [-1.1, -1.7, -2.0], "optB88-vdW": [1.9, 0.8, 0.1], "spread": [3.0, 2.5, 2.1]}, "other_reactions": [{"equation": "Hf(NMe₂)₄ → Hf(NMe₂)₃* + NMe₂*", "r²SCAN+rVV10": {"top_eV": 0.88, "reaction_energy_eV": 0.59}, "notes_on_the_results": {"doubts": ["At 250 °C its product mostly falls back."]}}]}}, "comparison": {"about": "These are calculated steps on ideal slabs, and no forecast of whether or where a film grows, even where the methods agree. A rule that we built on such steps called 22 of 50 published cases of selective deposition rightly (44%), where always saying “no selectivity” gets 25. What follows comes from the same states as the rates above. The precursor's uptake is how often an empty site gains it for at least a second. Where the bound molecule stays that long, every collision is assumed to count, less any that a calculated saddle before that state turns back. Otherwise it's the collisions times the chance of its likeliest reaction that leaves its central atom there. It has a range where a product can fall back or carry that atom off, or where the whole molecule, if it ignored its neighbours, would fill most sites but leaves within a second, as the further step that uses that state up takes a second or no time. Where r²SCAN+rVV10 has a by-product leave within that second, its calculated exit is the further step, and gives no range. By our own criterion the inhibitor stays where a lone molecule takes the layer's form within 100 s at 100 Pa, and then can't return to the gas within a second. A form that loses an H to a metal, or an acidic one to a bare metallic nitride's N or a metal's adsorbed O (whose hop to the metal is assumed), stays instead unless it's over 0.2 eV uphill in free energy, with that H adsorbed or gone as H₂ at 0.1 Pa, and always where we lack the H's energy. The layer is then taken to be complete, unless heat removes one of its molecules, or takes one over the top of a scission on a metal (other than a β hydrogen's), within a second, which may only thin it, and the precursor then has no rate. Nor has it where a form that wouldn't last crosses such a top, or loses one of two fragments other than H, sooner than it returns to the gas. Otherwise, where no form stays the surface is taken to be clean, though a few molecules may still break there, and where only another form does, whose layer wasn't calculated, the precursor has no rate. A layer is full by our own cut-off on what a further molecule gains, and a missing molecule's site is as it was before the inhibitor came. Further bonds, cross-links and reactions of a molecule's leftover ligands are left out, and only a few sorts of loss were searched. A form that has given off a by-product is assumed not to return, though on a hydroxylated oxide it might, by taking a neighbouring OH's proton.", "the_inhibitor's_fate": {"W(110)": {"note": "These leave out its decomposition, which has no calculated rate.", "r²SCAN+rVV10": ["stays unless it decomposes", "stays unless it decomposes", "stays unless it decomposes"], "rev-vdW-DF2": ["stays unless it decomposes", "stays unless it decomposes", "stays unless it decomposes"], "optB88-vdW": ["stays unless it decomposes", "stays unless it decomposes", "stays unless it decomposes"]}, "Si₃N₄": {"r²SCAN+rVV10": ["doesn't stay", "doesn't stay", "doesn't stay"], "rev-vdW-DF2": ["doesn't stay", "doesn't stay", "doesn't stay"], "optB88-vdW": ["doesn't stay", "doesn't stay", "doesn't stay"], "HSE06-D3(BJ)": ["doesn't stay", "doesn't stay", "doesn't stay"], "ωB97M-V": ["doesn't stay", "doesn't stay", "doesn't stay"]}}, "log10_of_the_precursor's_uptake_on_W(110)_over_that_on_Si₃N₄": {"without the inhibitor": {"r²SCAN+rVV10": [0.8, 2.3, 3.5], "rev-vdW-DF2": [3.5, 4.9, 5.8], "optB88-vdW": [0.3, 1.9, 3.3], "spread": [3.2, 3.0, 2.5]}}, "at_250_C": {"without the inhibitor": "By r²SCAN+rVV10, on W(110) the precursor binds by 4.0 eV and stays, and is assumed to be taken up at every collision, which is an upper limit, as any barrier on its way in is left out. On Si₃N₄ the precursor is taken up by reacting (N–H* + Hf(NMe₂)₄ → N–Hf(NMe₂)₃* + HNMe₂), at about 10^2 s⁻¹. Its calculated uptake is at least tenfold faster on W(110) by all 3 methods. It's over 1 s⁻¹ on both by r²SCAN+rVV10 and optB88-vdW."}}, "run_times": {"about": "Measured hours of all the calculations that this pair draws on, most of which other records share. A card is a GPU.", "programs": ["dft", "dft", "PET-MAD-S 1.6.0", "simple-dftd3 1.7"], "r²SCAN+rVV10": {"core_hours": 1052.11}, "rev-vdW-DF2": {"core_hours": 171.96}, "optB88-vdW": {"core_hours": 148.11}, "HSE06-D3(BJ)": {"core_hours": 0.16, "card_hours": 0.07}, "ωB97M-V": {"core_hours": 0.37, "card_hours": 0.13}, "searches, and other runs": {"core_hours": 314.13, "card_hours": 0.18}}}